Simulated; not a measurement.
{"formula": "RbLi2AsSe4", "space_group": "I-42m", "property": "refractive index and optical absorption", "method": {"name": "r²SCAN+rVV10 by independent particles, moved to HSE06's gap, without excitons, local fields, phonons or spin–orbit coupling", "program": "dft", "known_error": "In our tests on 54 crystals with direct gaps over 1.2 eV, it missed the refractive index measured below the gap by 3% on average, while Abbe numbers were about a quarter too high, and absorption near the edge was often only half the measured."}, "notes": ["The onsets share the error of HSE06's gap. In our tests on 150 semiconductors to which it gave 1 to 4 eV, HSE06 missed the measured gap by 0.3 eV on average, and was up to about 1 eV too narrow in ionic ones.", "Coordinates of k are in the reciprocal axes of the conventional cell.", "The remaining notes are on the crystal's structure and ground state.", "The gap in r²SCAN+rVV10 is typically 20 to 30% too narrow, by our tests."], "caution": "Some of these results are doubtful; see the notes after them.", "structure": {"cell": {"a": 6.991, "c": 8.627}, "sites": [["Rb", "2a", 0, 0, 0], ["Li", "4d", 0, 0.5, 0.25], ["As", "2b", 0, 0, 0.5], ["Se", "8i", 0.1923, 0.1923, 0.3449]], "relaxed_in": "r²SCAN+rVV10", "starting_structure": "a calculated one from the Alexandria database"}, "values": {"refractive_index_at_long_wavelengths": 2.26, "electronic_permittivity": 5.1, "refractive_index_at_589_nm": 2.43, "refractive_index_at_589_nm_by_polarisation": {"across c": 2.45, "along c": 2.39}, "birefringence_at_long_wavelengths": 0.054, "birefringence_at_589_nm": 0.066, "abbe_number": null, "onset_of_direct_absorption_at_1_per_μm_eV": 2.73, "onset_above_band_gap_eV": 0.82, "onset_of_direct_absorption_at_10_per_μm_eV": 3.23, "direct_absorption_at_589_nm_per_μm": 0.051, "efficiency_of_an_ideal_solar_cell_0.5_μm_thick_by_direct_absorption_percent": 8.3}, "ground_state": {"method": "r²SCAN+rVV10", "program": "dft", "energy_above_hull_meV_per_atom": 9, "magnetic_order": "none"}, "notes_on_the_results": {"notes": ["Every transition is moved up by 0.64 eV, which makes the least direct gap 1.91 eV, as in HSE06. That is also its band gap.", "The transition across r²SCAN+rVV10's least direct gap, at the zone-boundary point k = (0, 0, 1), is forbidden or nearly so: its Kane energy 2|p|²/m is under 0.01 eV. The first transition at that point whose mean Kane energy is 1 eV or more lies 2.50 eV higher.", "Direct absorption that is under 1 per μm, but can still matter in a thick piece, begins at the least direct gap of 1.91 eV.", "The polarisations' onsets lie close together: their spread, from where one reaches 1 per μm to where all do, is 0.05 eV.", "Up to 9 eV, the mean ε₂, smoothed by 0.1 eV, has peaks of 5.6 at 3.7 eV, 7.1 at 5.4 eV, 7.7 at 6.5 eV and 6.9 at 8.4 eV.", "Light of 589 nm lies above the direct gap, so the index there is the real part of a complex one, which we haven't tested and which can change fast with the wavelength. The mean index rises by 0.1718 from 656 to 486 nm, for an Abbe number of 8.3, which doesn't count, since the crystal absorbs at or near those wavelengths.", "Sunlight (AM1.5G) offers 16.6 mA/cm² above the band gap of 1.91 eV, of which a film 500 nm thick on a mirror, with no reflection at its front, absorbs 5.7. With only the radiative loss of a perfect absorber with that gap, a film's efficiency would be 8.3%."]}, "run_times": {"this_property": ["HSE06 single point with band energies (8 atoms, 4×4×4 k-mesh, bands at 1 k-point): 39 s on 16 vCPUs (Intel Xeon).", "r²SCAN+rVV10 single point with independent-particle optics (8 atoms, 72 k-points, 36-point k-mesh for the optics, 86 bands, k·p interpolation between the k-points): 47 s on 4 vCPUs (Intel Xeon).", "r²SCAN+rVV10 single point with independent-particle optics (8 atoms, 72 k-points, 1 k-point for the optics, 13 empty bands): 27 s on 4 vCPUs (Intel Xeon).", "Together these used 15 vCPU-minutes."]}}